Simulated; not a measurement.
{"formula": "SrMn3(CO3)4", "space_group": "R32", "property": "infrared spectrum", "method": {"name": "r²SCAN+U (U = 1.7 eV on Mn), from the harmonic vibrations at Γ and the Born charges, with those charges from Berry phases, and with the electronic permittivity in HSE06", "program": "dft", "known_error": "In our tests of r²SCAN on 200 measured infrared and Raman lines of 41 crystals, half of the frequencies were within 1.6% and nine in ten within 7%, soft ones worst, but no intensity was compared with a measurement; none of those tests was on a magnet."}, "notes": ["In our tests HSE06's electronic permittivity was 5% below the measured one in MnO, and 7 to 25% below PBEsol+U's in four oxides.", "By symmetry, the optical modes are 7A1, seen in Raman spectra alone; 12A2, seen in infrared spectra alone; and 19E, seen in both Raman and infrared spectra.", "Only a few kinds of bond are examined in naming a mode's motion, so it may also stretch others.", "The magnetic order has less symmetry than the atoms, and the modes are averaged over its domains, so any splitting that it causes is left out.", "The lines are at their harmonic, transverse frequencies, and a negative one is imaginary. Stability away from Γ wasn't calculated. Intensities are areas, averaged over directions and for a mole of the formula as it's written. A relative one has the largest as 100, and is null where symmetry forbids the line. Brackets give the direction of the field that is absorbed. Only the main shares of the kinetic energy are given.", "The remaining notes are on the crystal's structure and ground state.", "In our tests on oxides of divalent Mn or Ni, the gap in r²SCAN with a U was mostly too narrow, by up to 1.8 eV.", "r²SCAN+U can choose the wrong magnetic order, or give one to a crystal that really has none."], "structure": {"cell": {"a": 9.816, "c": 8.2}, "sites": [["Sr", "3a", 0, 0, 0], ["Mn", "9d", 0.5389, 0, 0], ["C", "3b", 0, 0, 0.5], ["C", "9e", 0.4577, 0, 0.5], ["O", "9e", 0.5896, 0, 0.5], ["O", "9e", 0.8688, 0, 0.5], ["O", "18f", 0.0043, 0.207, 0.1828]], "relaxed_in": "r²SCAN+U (U = 1.7 eV on Mn)", "starting_structure": "a calculated one from the Alexandria database"}, "values": {"infrared_active_lines": 31, "strongest_line_cm-1": null, "as_calculated_for_the_unstable_structure": {"strongest_line_cm-1": 1404, "its_intensity_km_per_mol": 8952, "total_intensity_km_per_mol": 15956, "highest_polar_longitudinal_frequency_cm-1": 1592, "lines": [{"frequency_cm-1": -37, "symmetry": "A2 (∥ c)", "relative_intensity": 0, "raman_active": false, "kinetic_energy": "O 57%, Sr 30%"}, {"frequency_cm-1": 64, "symmetry": "E (⊥ c)", "relative_intensity": 0, "raman_active": true, "kinetic_energy": "Sr 43%, O 39%, Mn 17%"}, {"frequency_cm-1": 103, "symmetry": "E (⊥ c)", "relative_intensity": 0, "raman_active": true, "kinetic_energy": "O 46%, Mn 43%"}, {"frequency_cm-1": 109, "symmetry": "A2 (∥ c)", "relative_intensity": 0, "raman_active": false, "kinetic_energy": "Mn 45%, O 44%"}, {"frequency_cm-1": 115, "symmetry": "A1", "relative_intensity": null, "raman_active": true, "kinetic_energy": "Mn 52%, O 38%"}, {"frequency_cm-1": 129, "symmetry": "E (⊥ c)", "relative_intensity": 0, "raman_active": true, "kinetic_energy": "O 64%, Mn 21%"}, {"frequency_cm-1": 131, "symmetry": "A2 (∥ c)", "relative_intensity": 0, "raman_active": false, "kinetic_energy": "O 67%, Mn 18%"}, {"frequency_cm-1": 153, "symmetry": "A2 (∥ c)", "relative_intensity": 0, "raman_active": false, "kinetic_energy": "O 87%", "motion": "turns CO₃ groups"}, {"frequency_cm-1": 172, "symmetry": "E (⊥ c)", "relative_intensity": 4, "raman_active": true, "kinetic_energy": "O 66%, Mn 31%"}, {"frequency_cm-1": 175, "symmetry": "A2 (∥ c)", "relative_intensity": 0, "raman_active": false, "kinetic_energy": "Mn 46%, O 37%"}, {"frequency_cm-1": 177, "symmetry": "E (⊥ c)", "relative_intensity": 0, "raman_active": true, "kinetic_energy": "Mn 59%, O 24%"}, {"frequency_cm-1": 195, "symmetry": "E (⊥ c)", "relative_intensity": 5, "raman_active": true, "kinetic_energy": "O 62%, Mn 29%"}, {"frequency_cm-1": 221, "symmetry": "A1", "relative_intensity": null, "raman_active": true, "kinetic_energy": "O 57%, Mn 39%"}, {"frequency_cm-1": 231, "symmetry": "E (⊥ c)", "relative_intensity": 3, "raman_active": true, "kinetic_energy": "O 79%"}, {"frequency_cm-1": 259, "symmetry": "A2 (∥ c)", "relative_intensity": 0, "raman_active": false, "kinetic_energy": "O 69%, Sr 18%"}, {"frequency_cm-1": 271, "symmetry": "E (⊥ c)", "relative_intensity": 0, "raman_active": true, "kinetic_energy": "O 76%", "motion": "stretches Mn–O"}, {"frequency_cm-1": 276, "symmetry": "A2 (∥ c)", "relative_intensity": 2, "raman_active": false, "kinetic_energy": "O 73%", "motion": "stretches Mn–O"}, {"frequency_cm-1": 298, "symmetry": "E (⊥ c)", "relative_intensity": 6, "raman_active": true, "kinetic_energy": "O 75%, Mn 18%", "motion": "stretches Mn–O"}, {"frequency_cm-1": 300, "symmetry": "A2 (∥ c)", "relative_intensity": 4, "raman_active": false, "kinetic_energy": "O 64%, Mn 25%", "motion": "stretches Mn–O"}, {"frequency_cm-1": 314, "symmetry": "E (⊥ c)", "relative_intensity": 2, "raman_active": true, "kinetic_energy": "O 79%"}, {"frequency_cm-1": 329, "symmetry": "E (⊥ c)", "relative_intensity": 1, "raman_active": true, "kinetic_energy": "O 75%, Mn 18%", "motion": "stretches Mn–O"}, {"frequency_cm-1": 361, "symmetry": "A1", "relative_intensity": null, "raman_active": true, "kinetic_energy": "O 86%", "motion": "turns CO₃ groups"}, {"frequency_cm-1": 688, "symmetry": "E (⊥ c)", "relative_intensity": 0, "raman_active": true, "kinetic_energy": "O 92%", "motion": "bends CO₃ groups"}, {"frequency_cm-1": 701, "symmetry": "E (⊥ c)", "relative_intensity": 0, "raman_active": true, "kinetic_energy": "O 92%", "motion": "bends CO₃ groups"}, {"frequency_cm-1": 703, "symmetry": "A1", "relative_intensity": null, "raman_active": true, "kinetic_energy": "O 93%", "motion": "bends CO₃ groups"}, {"frequency_cm-1": 709, "symmetry": "A2 (∥ c)", "relative_intensity": 0, "raman_active": false, "kinetic_energy": "O 92%", "motion": "bends CO₃ groups"}, {"frequency_cm-1": 723, "symmetry": "E (⊥ c)", "relative_intensity": 0, "raman_active": true, "kinetic_energy": "O 90%", "motion": "bends CO₃ groups"}, {"frequency_cm-1": 841, "symmetry": "A2 (∥ c)", "relative_intensity": 3, "raman_active": false, "kinetic_energy": "C 78%, O 22%", "motion": "bends CO₃ groups"}, {"frequency_cm-1": 851, "symmetry": "E (⊥ c)", "relative_intensity": 0, "raman_active": true, "kinetic_energy": "C 77%, O 23%", "motion": "bends CO₃ groups"}, {"frequency_cm-1": 854, "symmetry": "A2 (∥ c)", "relative_intensity": 0, "raman_active": false, "kinetic_energy": "C 77%, O 22%", "motion": "bends CO₃ groups"}, {"frequency_cm-1": 1089, "symmetry": "A1", "relative_intensity": null, "raman_active": true, "kinetic_energy": "O 100%", "motion": "stretches C–O symmetrically"}, {"frequency_cm-1": 1101, "symmetry": "E (⊥ c)", "relative_intensity": 0, "raman_active": true, "kinetic_energy": "O 100%", "motion": "stretches C–O symmetrically"}, {"frequency_cm-1": 1107, "symmetry": "A1", "relative_intensity": null, "raman_active": true, "kinetic_energy": "O 100%", "motion": "stretches C–O symmetrically"}, {"frequency_cm-1": 1404, "symmetry": "E (⊥ c)", "relative_intensity": 100, "raman_active": true, "kinetic_energy": "C 73%, O 26%", "motion": "stretches C–O antisymmetrically"}, {"frequency_cm-1": 1421, "symmetry": "E (⊥ c)", "relative_intensity": 2, "raman_active": true, "kinetic_energy": "C 73%, O 27%", "motion": "stretches C–O antisymmetrically"}, {"frequency_cm-1": 1434, "symmetry": "A1", "relative_intensity": null, "raman_active": true, "kinetic_energy": "C 74%, O 26%", "motion": "stretches C–O antisymmetrically"}, {"frequency_cm-1": 1470, "symmetry": "A2 (∥ c)", "relative_intensity": 1, "raman_active": false, "kinetic_energy": "C 73%, O 27%", "motion": "stretches C–O antisymmetrically"}, {"frequency_cm-1": 1488, "symmetry": "E (⊥ c)", "relative_intensity": 38, "raman_active": true, "kinetic_energy": "C 73%, O 27%", "motion": "stretches C–O antisymmetrically"}]}}, "ground_state": {"method": "r²SCAN+U", "program": "dft", "energy_above_hull_meV_per_atom": 20, "magnetic_order": "antiferromagnetic"}, "notes_on_the_results": {"notes": ["No line or strength counts as a value, since the structure is unstable.", "The Born charges, as means over directions and each element's atoms, are 2.49 for Sr, 2.53 for Mn, 2.35 for C and −1.62 for O. A line's dipole needn't follow from the mean Born charges, since their principal values run from 0.21 to 3.48 for C and from −2.87 to −0.77 for O.", "An imaginary frequency means that in r²SCAN+U the crystal would distort along that vibration. Moving the atoms along the vibration at 37i cm⁻¹ would lower the space group to R3."]}, "run_times": {"this_property": ["r²SCAN+U finite-difference Γ-point phonons with their ground state (40 atoms, 20 k-points, spin-polarised): 17 min on 16 vCPUs (AMD EPYC).", "r²SCAN+U single point with Berry-phase polarisation, 61 runs (40 atoms, 36 k-points, spin-polarised): 18 s to 1.7 min each on 16 vCPUs, summing to 41 min.", "HSE06 single point (40 atoms, 6 k-points, spin-polarised): 38 s on 16 vCPUs (AMD EPYC).", "HSE06 DFPT permittivity and Born charges with their ground state (40 atoms, 6 k-points, further k-points of its own for the field's response, spin-polarised): 5.6 min on 32 vCPUs (AMD EPYC).", "Together these used 19 vCPU-hours."]}}